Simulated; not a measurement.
{"formula": "Rb2HgSeBr6", "space_group": "I4/mmm", "property": "spin–orbit splittings at the band edges", "method": {"name": "r²SCAN with spin–orbit coupling", "program": "dft", "known_error": "In our tests on 11 semiconductors with no atom heavier than tellurium, r²SCAN's split-off energies were typically 5% under the measured ones (in Carrier and Wei, arXiv:cond-mat/0403409), while its gaps are usually too narrow, and its spin splittings have had only one test against measurement (Sakano et al., arXiv:1205.3005)."}, "notes": ["The bands, and so the gap, were made self-consistent with spin–orbit coupling, with no atom moved.", "The crystal has an inversion, which with time reversal keeps every level twofold, so no band's spins are split.", "Coordinates of k are in the reciprocal axes of the conventional cell.", "The remaining notes are on the crystal's structure and ground state.", "The gap of a halide in r²SCAN+rVV10 is typically 25 to 35% too narrow, by our tests."], "values": {"r²SCAN_gap_without_the_coupling_eV": 1.18, "r²SCAN_gap_with_the_coupling_eV": 1.19, "valence_top_at": "near k = (0.08, 0, 1)", "conduction_bottom_at": "near k = (0.5, 0, 0)", "valence_spin_splitting_meV": 0, "valence_spin_splitting_coefficient_α_eV_Å": 0, "conduction_spin_splitting_meV": 0, "conduction_spin_splitting_coefficient_α_eV_Å": 0}, "structure": {"cell": {"a": 7.853, "c": 11.351}, "sites": [["Rb", "4d", 0, 0.5, 0.25], ["Hg", "2a", 0, 0, 0], ["Se", "2b", 0, 0, 0.5], ["Br", "4e", 0, 0, 0.2204], ["Br", "8h", 0.268, 0.268, 0]], "relaxed_in": "r²SCAN+rVV10", "starting_structure": "a calculated one from the Alexandria database"}, "ground_state": {"method": "r²SCAN+rVV10", "program": "dft", "energy_above_hull_meV_per_atom": 77, "magnetic_order": "none"}, "notes_on_the_results": {"notes": ["Without the coupling, neither edge is a threefold level that lies clear of the other bands, so no split-off energy is given."]}, "run_times": {"this_property": ["r²SCAN single point, 2 runs (10 atoms): 7 s (3×3×3 k-mesh) and 14 s (5×5×5 k-mesh) on 4 vCPUs (Intel Xeon).", "r²SCAN single point with band energies, 3 runs (10 atoms, 3×3×3 k-mesh): from 11 s (bands at 12 k-points) to 22 s (bands at 41 k-points) on 4 vCPUs (Intel Xeon), summing to 48 s.", "r²SCAN+SOC single point with band energies (10 atoms, 3×3×3 k-mesh, with a search for the band edges over many further k-points): 17 s on 16 vCPUs (Intel Xeon).", "Together these used 9.1 vCPU-minutes."]}}